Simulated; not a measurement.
{"formula": "CoNi", "space_group": "P4/mmm", "property": "surface energy and work function", "of": {"face": "(1 0 0)", "terminations": ["Co, with Ni at 1.21 Å beneath it as cut", "Ni, with Co at 1.21 Å beneath it as cut"]}, "method": {"name": "r²SCAN on a slab", "program": "dft", "known_error": "In our r²SCAN tests on four faces of Fe and Ni, work functions were 0.25 to 1.0 eV too low, and Fe's mean surface energy matched measurement; other magnets' are untested."}, "notes": ["The slab was started in the crystal's magnetic order, and no other was tried at the face.", "The surface stress is rough: in our test on one face of a metal, it went from 0.8 to 1.9 N/m with the mesh and the thickness.", "The moments are sizes, for each element's outermost atoms, however deep those lie. Each is within a sphere whose radius is about 0.4 of its atom's shortest bond, so a change in that bond at the face changes the value by that alone.", "The cut breaks 45.7 Co–Ni (2.49 Å), 11.4 Co–Co (2.43 Å) and 11.4 Ni–Ni (2.43 Å) bonds per nm², for the two new faces together.", "The slab's two sides differ, so its energy and stress are their means, and any pair of numbers is in the order of the terminations.", "The slab is bare and stoichiometric. A learned potential (PET-OMat) chose its cut and starting positions, from which r²SCAN relaxed it, with its middle held. A reconstruction may have been missed, and no other thickness was tried.", "The remaining notes are on the crystal's structure and ground state.", "r²SCAN puts the magnetic metals Cr, Fe and Co too low in energy beside many of their compounds, so one that has been made can seem unstable, most of all where that element is among its competing phases.", "r²SCAN can give a metal moments that are too large, or that the real one lacks, and can choose the wrong order."], "values": {"mean_surface_energy_J_per_m2": 2.6, "work_function_eV": [4.34, 4.37], "mean_tensile_surface_stress_averaged_over_directions_N_per_m": 1.5, "outer_atoms_move_out_from_slab_middle_A": [{"Co": -0.13}, {"Ni": -0.1}], "moment_within_spheres_of_topmost_atoms_μB": [{"Co": 2.1, "Ni": 0.81}, {"Co": 2.0, "Ni": 0.94}], "their_moment_within_spheres_in_the_crystal_μB": [{"Co": 2.0, "Ni": 0.78}, {"Co": 2.0, "Ni": 0.78}]}, "structure": {"cell": {"a": 2.43, "c": 3.602}, "sites": [["Co", "1a", 0, 0, 0], ["Ni", "1d", 0.5, 0.5, 0.5]], "relaxed_in": "r²SCAN", "starting_structure": "a calculated one from the Alexandria database", "slab": {"atoms": 12, "thickness_A": 14.6, "surface_cell": {"a": 2.43, "b": 3.6, "gamma": 90.0}}}, "ground_state": {"method": "r²SCAN", "program": "dft", "energy_above_hull_meV_per_atom": 12, "magnetic_order": "ferromagnetic"}, "notes_on_the_results": {"notes": ["Another cut of this face gives 2.66 J/m².", "The remaining notes are on the crystal's structure and ground state.", "The crystal lies 12 meV per atom above another structure of this formula, one from our own calculations in space group Pmma."]}, "run_times": {"this_property": ["The learned potential PET-OMat, first guess at the structure, which DFT may not use (2 atoms): 7 s on 4 vCPUs (AMD EPYC).", "The learned potential PET-OMat, screening and relaxations of candidate slabs, 3 runs (at most 96 atoms): from 20 s (1 face) to 54 s (12 faces) on 16 vCPUs (AMD EPYC), summing to 1.8 min.", "r²SCAN relaxation in a fixed cell, 4 runs (spin-polarised, cell with vacuum): from 22 s (8 atoms, 225 k-points, 4 steps) to 46 s (24 atoms, 75 k-points, 5 steps) on 16 vCPUs (AMD EPYC), summing to 2.3 min.", "r²SCAN single point, 3 runs (spin-polarised, cell with vacuum): from 39 s (14 atoms, 299 k-points) to 70 s (24 atoms, 184 k-points) on 16 vCPUs (AMD EPYC), summing to 2.6 min.", "r²SCAN single point, 5 runs (spin-polarised): from 23 s (2 atoms, 9,522 k-points) to 70 s (8 atoms, 529 k-points, cell with vacuum) on 4 vCPUs (AMD EPYC), summing to 3.7 min.", "Together these used 2.0 vCPU-hours.", "These runs were for 4 cuts of its faces together."]}}